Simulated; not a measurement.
{"formula": "Rh3Zn2Ge", "space_group": "P-3m1", "property": "optical response and colour of a metal", "method": {"name": "r²SCAN", "program": "dft", "known_error": "In our tests on 21 metals, its reflectance near 633 nm missed the measured one by 4 percentage points in the median, but by 19 to 28 in copper, TiN and AuAl₂, and in an earlier test by 38 in VN."}, "notes": ["The spectrum is that of independent particles, without local fields or spin–orbit coupling. The free electrons' damping isn't calculated, but taken as 0.1 eV. The transitions between bands are smeared by 0.1 eV, and their lifetimes, which would smooth peaks and dips, are left out.", "A reflectance is a flat surface's at normal incidence, and the colour is that of its mirror reflection in daylight. They and ε are means over polarisations. The film is free-standing and has that mean ε, and the sunlight is AM1.5G. The sphere is far smaller than the wavelength, and a value for a range is a mean over photon energy.", "The lowest plasmon is taken as the first energy at which ε₁ rises through zero with an ε₂ under 2, or under 5 if that zero is sharp. The strongest peak of energy loss can lie far higher. Over 8 eV ε₁ often grazes zero, so the plasmon can be many eV wide, and another zero could have counted. Its energy hasn't been tested against measurement."], "structure": {"cell": {"a": 4.224, "c": 5.182}, "sites": [["Rh", "1a", 0, 0, 0], ["Rh", "2d", "1/3", "2/3", 0.3481], ["Zn", "2d", "1/3", "2/3", 0.8522], ["Ge", "1b", 0, 0, 0.5]], "relaxed_in": "r²SCAN", "starting_structure": "a guess, made by putting other elements into another crystal's structure, and relaxing or resizing it with learned potentials"}, "values": {"unscreened_plasma_energy_of_free_electrons_eV": 4.5, "least_unscreened_plasma_energy_over_polarisations_eV": 3.27, "polarisation_of_plasmon_and_onset": "across c", "lowest_plasmon_eV": 19.28, "interband_onset_eV": null, "reflectance_percent": {"450 nm": 49, "550 nm": 51, "633 nm": 48, "650 nm": 48}, "permittivity_at_633_nm": {"ε1": 4.7, "ε2": 18}, "interband_ε2": {"0.5 eV": 51, "0.75 eV": 20, "1 eV": 20, "1.25 eV": 20, "1.5 eV": 21, "2 eV": 18, "3 eV": 14, "5 eV": 5.3}, "colour_CIELAB": {"L*": 76, "a*": -2, "b*": 1, "C*": 2}, "sunlight_absorbed_by_an_opaque_piece_percent": 46, "daylight_through_a_10_nm_film_percent": 24, "width_of_hyperbolic_range_eV": 0.0, "absorption_of_a_small_sphere_in_water_um2_per_um3": {"400 to 700 nm": 15, "700 to 1350 nm": 6.3}, "mean_interband_ε2_from_800_to_2500_nm": 23}, "ground_state": {"method": "r²SCAN", "program": "dft", "energy_above_hull_meV_per_atom": 0, "magnetic_order": "none"}, "notes_on_the_results": {"notes": ["The free electrons' plasma energy is 4.50 eV (5.0 across c and 3.3 along c). The plasmon is given for light polarised across c, where the crystal conducts best. That polarisation's ε₁ first rises through zero at 1.04 eV, but with an ε₂ of 21 that is too damped to count as a plasmon. The lowest zero that is sharp, or has little loss, is the plasmon at 19.28 eV.", "Up to 8 eV, the mean ε₂ of the transitions between bands has local peaks of 66 at 0.4 eV and 9.2 at 6.4 eV. For light polarised across c, the ε₂ of the transitions between bands is already over 1 at 0.3 eV, the lowest energy that is looked at, so no onset is given. A clear window, in which it stays under 1 just above the plasmon, is looked for only where the plasmon lies under 5 eV.", "Between 0.5 and 5 eV, a small sphere of it in water absorbs with its most prominent peak at 4.28 eV, where its cross-section for each volume is 55 μm² per μm³ and ε is −0.40 + 6.6i for the polarisation that absorbs most. The sphere's plasmon needs ε₁ near −3.5 and a small ε₂.", "From 7.41 eV to 8 eV, the highest that is looked at, ε₁ is negative for one polarisation and positive for another, and that is the widest of several such stretches. But to count as hyperbolic it has to be larger in size than ε₂ in both, and no such range is 0.05 eV wide. Within that stretch it comes nearest at 7.76 eV, where ε is 1.0 + 7.8i across c and −0.87 + 7.4i along c."]}, "run_times": {"this_property": ["r²SCAN single point with independent-particle optics (6 atoms, 900 k-points, 86 bands, k·p interpolation between the k-points): 65 s on 4 vCPUs (AMD EPYC)."]}}